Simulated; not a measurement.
{"formula": "KHg(CN)2I", "space_group": "Cmcm", "property": "large polarons", "method": {"name": "r²SCAN+rVV10, by Fröhlich's model and Feynman's solution of it, from the band masses, the Born charges and the vibrations at Γ, with the response to a field in r²SCAN", "program": "dft", "known_error": "In our tests on six simple semiconductors and halides, the electrons' coupling lay within 20% of the value that follows from measurements in five (listed by Devreese, arXiv:cond-mat/0004497) and was half of it in CuCl (whose measured phonon we took from memory), and holes, edges of d or f bands and compounds of Pb, Bi or Po weren't tested."}, "notes": ["Spin–orbit coupling is left out. Where an edge is made of the levels of Hg or I, other than s levels, it can change that carrier's mass severalfold, and the other values change with the mass.", "Masses are in electron masses, at the polar phonons' energy from each band edge, and α is the Fröhlich coupling. The model leaves out short-range forces, which can trap a carrier whatever its α.", "Here k is in the reciprocal vectors of the cell that is given.", "The remaining notes are on the crystal's structure and ground state.", "The gap in r²SCAN+rVV10 is typically 20 to 30% too narrow, by our tests.", "With spin–orbit coupling a gap in r²SCAN+rVV10 is usually too narrow, so it needn't be nearer the real one than the gap without."], "caution": "Some of these results are doubtful; see the notes after them.", "values": {"electron_frohlich_coupling": 6.37, "electron_polaron_binding_meV": null, "electron_polaron_mass_m_e": null, "hole_frohlich_coupling": 6.27, "hole_polaron_binding_meV": null, "hole_polaron_mass_m_e": null, "mean_longitudinal_polar_phonon_meV": 14}, "structure": {"cell": {"a": 4.394, "b": 15.98, "c": 9.542}, "sites": [["K", "4c", 0, 0.2373, 0.25], ["Hg", "4a", 0, 0, 0], ["C", "8f", 0, 0.1231, 0.5563], ["N", "8f", 0, 0.1934, 0.5857], ["I", "4c", 0, 0.553, 0.25]], "relaxed_in": "r²SCAN+rVV10", "starting_structure": "a calculated one from the Materials Project"}, "ground_state": {"method": "r²SCAN+rVV10", "program": "dft", "energy_above_hull_meV_per_atom": 368, "magnetic_order": "none"}, "notes_on_the_results": {"notes": ["ε∞ is 3.38 and ε₀ is 12.1, and 1/ε∞ − 1/ε₀, as a mean over directions, is 0.205. The longitudinal polar modes that screen most lie between 7 and 21 meV. One mean stands for them only roughly.", "Electrons, at the zone-boundary point k = (0.5, 0.5, 0): the conductivity mass is 0.77, and α uses ⟨√m⟩² = 1.0. Summed over the polar modes, α is 6.37, and with a mean phonon of 14 meV the length √(ħ/2mω) is 16.4 Å. The polaron is bound by 101 meV, and its mass is 52. With the band's anisotropy, the coupling is taken to add to the polaron's mass as α = 9.12 would in a round band. By direction and band, the masses run from about 0.41 to 9.9 or more, so one mass stands for them only roughly. The polaron's binding and mass count as no value, since so strongly coupled a carrier may well trap itself and hop, which a large polaron's model doesn't describe. Another valley at the zone-boundary point k = (0, 1, 0), 0.10 eV further from the gap, is left out.", "Holes, at Γ: the conductivity mass is 0.76, and α uses ⟨√m⟩² = 0.97. Summed over the polar modes, α is 6.27, and with a mean phonon of 14 meV the length √(ħ/2mω) is 16.8 Å. The polaron is bound by 99.4 meV, and its mass is 33. With the band's anisotropy, the coupling is taken to add to the polaron's mass as α = 8.44 would in a round band. By direction and band, the masses run from about 0.45 to 7.7 or more, so one mass stands for them only roughly. The polaron's binding and mass count as no value, since so strongly coupled a carrier may well trap itself and hop, which a large polaron's model doesn't describe."]}, "run_times": {"this_property": ["r²SCAN+rVV10 finite-difference Γ-point phonons with their ground state (14 atoms, 48 k-points): 85 s on 16 vCPUs (Intel Xeon).", "r²SCAN DFPT permittivity and Born charges with their ground state (14 atoms, 48 k-points, further k-points of its own for the field's response): 44 s on 16 vCPUs (Intel Xeon).", "r²SCAN+rVV10 single point with band energies, 2 runs (14 atoms, 48 k-points): 7 s (bands at 56 k-points) and 16 s (bands at 91 k-points) on 16 vCPUs (AMD EPYC).", "r²SCAN+rVV10 single point with band energies, 2 runs (14 atoms, 48 k-points, bands at 4 k-points): 9 to 19 s each on 4 vCPUs (Intel Xeon).", "Together these used 42 vCPU-minutes."]}}